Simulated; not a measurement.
{"formula": "Ba4In2Te2Se5", "space_group": "P4/mbm", "property": "point defect", "of": {"defect": "Ba vacancy", "site": ["Ba", "4g", 0.155, 0.655, 0]}, "method": {"name": "r²SCAN+rVV10 supercell at one k-point, searched from several starting structures in PBEsol, corrected for its size, and set against HSE06's band edges", "program": "VASP 6.6.1, with our DFT code for the band edges and the permittivity, and pydefect 0.10.1 for the correction", "known_error": "This sort of defect wasn't checked systematically, but donors' levels deeper than 0.1 eV were 0.4 eV from measured ones on average, and anion vacancies' 0.6 eV, and localised holes were up to 0.8 eV too deep; formation energies were 0.5 eV off for Schottky and Frenkel pairs, nearly all in halides, and a like calculation of neutral oxygen vacancies was 0.8 eV off."}, "notes": ["Charges from +4 to −2 were calculated, in a supercell of 52 atoms whose images lie 12.2 Å apart. There, at one mean-value k-point, away from Γ, VASP relaxed 41 defect structures with PBEsol, and then, with r²SCAN+rVV10, the best at each charge that the defect held. A relaxation stops, often at its first step in the second functional, once it is predicted to gain under 4 meV more in the first or 8 meV in the second, and that gain is counted. One that runs out of steps may have up to 50 meV left. The size correction (after Kumagai and Oba) uses a static permittivity of 13.3 to 14.2 by axis. Of two sites it is on the one that is lowest at a charge of −2, by 0.24 eV in PBEsol. Its other charges were started only there, and on another site its levels may differ.", "The remaining notes are on the crystal's structure and ground state.", "The gap in r²SCAN+rVV10 is typically 20 to 30% too narrow, by our tests.", "With spin–orbit coupling a gap in r²SCAN+rVV10 is usually too narrow, so it needn't be nearer the real one than the gap without."], "caution": "Some of these results are doubtful; see the notes after them.", "structure": {"cell": {"a": 8.605, "c": 11.338}, "sites": [["Ba", "4e", 0, 0, 0.2867], ["Ba", "4g", 0.155, 0.655, 0], ["In", "4f", 0, 0.5, 0.345], ["Te", "4h", 0.1815, 0.6815, 0.5], ["Se", "2a", 0, 0, 0], ["Se", "8k", 0.3408, 0.8408, 0.1977]], "relaxed_in": "r²SCAN+rVV10", "starting_structure": "a calculated one from the Materials Project"}, "values": {"host_band_gap_eV": 2.67, "stable_charges": [0, -1, -2], "further_charges_may_be_stable": true, "transition_levels": [{"charges": "0/-1", "above_valence_band_eV": null, "below_conduction_band_eV": null}, {"charges": "-1/-2", "above_valence_band_eV": 0.95, "below_conduction_band_eV": 1.72, "kind": "hole localised at the defect"}], "formation_energy_with_fermi_level_at_valence_band_top_eV": {"0": 1.87, "-1": 2.34, "-2": 3.29}, "formation_energy_with_fermi_level_in_mid_gap_eV": 0.62, "growth_for_these_energies": {"favours_the_defect": "most", "chemical_potentials_from_elements_at_0_K_eV": {"Ba": -4.39}, "in_equilibrium_with": ["elemental Te", "solid Ba₂In₂Se₅ from the Materials Project"]}, "opposite_growth": {"chemical_potentials_from_elements_at_0_K_eV": {"Ba": -3.32}, "in_equilibrium_with": ["elemental In", "solid BaSe from the Materials Project", "solid BaTe from the Materials Project"], "adds_to_formation_energy_eV": 1.07}, "unpaired_electrons": {"0": 0, "-1": 1, "-2": 0}, "capture_of_a_carrier": {"charge_before": -1, "captures": "electron", "zero_phonon_line_eV": 1.72, "relaxation_energy_eV": 0.29, "mean_phonon_energy_meV": 16, "huang_rhys_factor": 18.0, "classical_barrier_to_nonradiative_capture_eV": 1.78, "emission_peak_if_radiative_eV": 1.43, "emission_width_at_300_K_eV": 0.29}}, "ground_state": {"method": "r²SCAN+rVV10", "program": "our DFT code", "energy_above_hull_meV_per_atom": 0, "magnetic_order": "none"}, "notes_on_the_results": {"notes": ["Aligned by the mean electrostatic potential, HSE06's valence-band top lies 0.30 eV below r²SCAN+rVV10's, and its conduction-band bottom 0.19 eV above r²SCAN+rVV10's, whose gap is 2.17 eV with the supercell's settings. These values leave out spin–orbit coupling, which narrows the ground state's gap by 0.14 eV. Unless it is said below, a deep level stays put while those edges move, so its depth changes by that edge's shift.", "The level (0/−1) isn't settled, since if the localised hole comes out too deep, it comes out too near the valence band. The crossing (0/−2) doesn't depend on that, and lies 0.71 eV above the valence-band top. At the level (−1/−2) the hole is localised on and around one Se (one with 5 Ba neighbours). Its energy is taken from the orbital that it empties, in the distorted cell with that orbital filled, since r²SCAN would spread it out, and moves with the valence-band top from r²SCAN to HSE06.", "At a charge of −2, its 8 nearest Se (at first 3.18 to 3.51 Å away) move by up to 0.2 Å outwards and 0.1 Å inwards, and its nearest Ba (at first 3.77 Å away) moves about 0.35 Å inwards. At a charge of 0, one Se atom nearby moves 2.4 Å, and then has 1 Se at 2.39 Å. At a charge of −1 the defect has the localised hole. 46% of its orbital is on one Se, with 22% on another Se, 6.0 Å away. The first Se's 5 bonds to Ba, of 3.17 to 3.25 Å, lengthen by between 0.02 and 0.12 Å.", "At a charge of −1 the defect can capture an electron from the conduction-band bottom, which frees 1.72 eV. The atoms then move, by 3.0 amu^½ Å in mass-weighted distance, and give 0.29 eV to phonons, so the emission peaks at 1.43 eV. Of that relaxation, 0.13 eV is the correction for the cell's size, mostly for the ions' polarisation beyond it. The motion and its forces are only those within the cell. By the forces that set off that motion, the phonons' mean energy is 16 meV, and so the Huang–Rhys factor is 18. That makes the band 0.16 eV wide at half its height in the cold, and 0.29 eV at 300 K. The two states' parabolas cross 1.8 eV up, which is the classical barrier to capture without light. Any error in HSE06's gap passes into these energies. Stiff modes rule the phonons' mean energy, so the Huang–Rhys factor is a lower bound. The electron is taken from its band's edge, though by this method it first traps itself in this crystal, by perhaps 0.26 eV, which would lower the zero-phonon line by as much. In our tests in GaN, this method's emission peaks were 0.15 to 0.9 eV too low.", "At a charge of 0 or above, the vacancy's holes can bond the anions around it in many ways. So further starting structures brought those anions together, or moved one towards the empty site. The most promising new structures, if any, were also relaxed in r²SCAN+rVV10, and count where it finds them clearly lower. A still lower one isn't ruled out. At a charge of +1, r²SCAN+rVV10's own state would be stable. It is left out, since this method can't put a further hole's energy on the same footing as the trapped first one's, so the defect may well turn positive.", "These further numbers aren't settled. States at a charge of +2 and +1 aren't counted, since this method can't put a further, loosely held hole on the same footing as the trapped first one. If they are counted, then by r²SCAN+rVV10's own states, at +4, +3, +2, +1, 0, −1 and −2, without the trapped one, (+2/+1) lies 0.16 eV above the valence-band top, and (+1/0) lies 0.36 eV above the valence-band top.", "With the Fermi level at the conduction-band bottom, In on Ba's site and a distant vacancy of In together cost 0.8 eV less, so there this vacancy may turn into such a pair.", "These numbers aren't settled, and are only for information. Counted from the valence-band top, the runs put the level (0/−1) at 0.47 eV.", "With the Fermi level less than 1.02 eV below the conduction-band bottom its energy is below zero, so it would form until it had pushed the Fermi level back.", "The charge −1 is stable by only 0.24 eV, which is within this method's error, so it may not be stable at all. Only the nearest neighbours are listed, so longer bonds may be left out. HSE06 often makes so wide a gap too narrow, by a few tenths of an eV or, in the widest, by over 2 eV, so levels may lie further from one edge or both than is given, and one just inside the true gap may be missed. The edges' error also passes into the formation energies of charged states, and of those with a shallow or localised carrier.", "The remaining notes are on the crystal's structure and ground state.", "The ground state's band edges weren't searched for again with spin–orbit coupling, so its gap with that may be too wide."]}, "run_times": {"this_property": ["Our DFT code, r²SCAN single point, 2 runs (26 atoms): 15 s (18 k-points) and 37 s (54 k-points) on 4 vCPUs (Intel Xeon 6975P-C).", "Our DFT code, r²SCAN single point with band energies, 3 runs (26 atoms, 18 k-points): from 27 s (bands at 4 k-points) to 97 s (bands at 16 k-points) on 4 vCPUs, summing to 2.8 min.", "Our DFT code, r²SCAN single point with band energies (26 atoms, 18 k-points, bands at 25 k-points): 4 s on one H100 GPU.", "Our DFT code, HSE06 single point with band energies (26 atoms, 18 k-points, bands at 3 k-points): 3.9 min on 32 vCPUs (AMD EPYC).", "Our DFT code, r²SCAN single point with band energies (26 atoms, 32 k-points, bands at 4 k-points): 33 s on 4 vCPUs (Intel Xeon 6975P-C).", "Our DFT code, r²SCAN DFPT Γ-point phonons, permittivity and Born charges with their ground state (26 atoms, 36 k-points, further k-points of its own for the field's response): 2.1 min on 16 vCPUs (AMD EPYC).", "pydefect, finite-size charge corrections, 46 runs: 2 to 4 s each on 4 vCPUs (AMD EPYC), summing to 1.8 min.", "Its runs, timed or not, include those on the perfect crystal, and any on an element, but not those behind its hull of competing phases."]}}